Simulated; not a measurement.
{"series": "A molecule breaks one of a surface atom's bonds (the etchant: HF; the proton's relay: NH₃; the surface: Si(111), with one H on each top Si atom; the site: 1; the atom's end groups at first: F; the kind of bond: one to the solid; the earlier steps' gas: HF)", "what_changes": "the number of earlier steps on that atom", "about": "These values are gathered from the members' own records, and the series may have further members that aren't given here. A pair of members is compared in the methods that have both. The methods disagree on it if two put it in opposite orders, each by more than any stated margin, and it's otherwise too close to tell if one is within that margin. Signs are counted likewise. A percentage is null where the mean size is within the margin. Agreement between methods doesn't show that they're right.", "quantities": [{"quantity": "the barrier from the lowest earlier minimum on the surface to the saddle, in eV", "methods_and_checks": ["Plane-wave PAW DFT on slabs in the DFT code, with no zero-point terms. A learned potential proposed the structures, r²SCAN+rVV10 converged them, and any other method is a single point on those. Where 17 saddles from the same search were set against experiments, mostly for small molecules on silicon and metals, r²SCAN+rVV10's energy from the gas was off by 0.38 eV on average (70% of their mean size), and too low in 16. Against seven measured activation energies of eliminations from silanes, halodisilanes and germanes in the gas, r²SCAN+rVV10 with zero-point terms was off by 0.18 eV on average (8%), and missed our mark on the changes between like reactions (0.28 eV off, or about 100% of their mean size). On those molecules ωB97M-V (7%) and CCSD(T) (5%) met our marks. The highest step of one atom's removal didn't predict the measured activation energies of eight whole etches of Si and SiO₂, and missed our mark. Three of those, all by halogens or their atoms, had a stage for which no path to a stable product was found, and the other five were off by 0.8 eV on average (about 80%). RPBE has no dispersion term, so can put a state that dispersion binds, as it does a large adsorbed molecule, far too high. The methods' agreement is therefore also counted without it. A value “on a cluster” is a hybrid's on the slab, corrected to the named method on a cluster that is cut from it, and so isn't independent of that hybrid's."], "members": [{"member": "0, (*Si)₃SiF, bond to *Si (a back bond)", "note": "Only a later part of the step has a saddle."}, {"member": "1, (*Si)₂SiF₂, bond to *Si (a back bond)", "r²SCAN+rVV10": 0.8, "CCSD(T) on a cluster": 0.77, "HSE06-D3(BJ)": 0.83, "rev-vdW-DF2": 0.79, "RPBE": 1.16, "ωB97M-V": 0.76}, {"member": "2, (*Si)SiF₃, bond to *Si (a back bond)", "note": "Earlier steps left its group in a pit, and the value includes the relief of any strain there.", "r²SCAN+rVV10": 0.38, "CCSD(T) on a cluster": 0.47, "HSE06-D3(BJ)": 0.44, "rev-vdW-DF2": 0.46, "RPBE": 0.78, "ωB97M-V on a cluster": 0.4}], "agreement": {"margin": 0.03, "all methods but CCSD(T) on a cluster and RPBE and ωB97M-V on a cluster": {"on_each_member's_sign": {"agree": 2, "disagree": 0}, "on_each_pair's_order": {"agree": 1, "disagree": 0}}, "all methods": {"on_each_member's_sign": {"agree": 2, "disagree": 0}, "on_each_pair's_order": {"agree": 1, "disagree": 0}}, "HSE06-D3(BJ) against r²SCAN+rVV10": {"on_each_member's_sign": {"agree": 2, "disagree": 0}, "on_each_pair's_order": {"agree": 1, "disagree": 0}, "mean_difference": 0.045, "mean_absolute_difference_as_percent_of_the_mean_size": 7.6, "mean_absolute_difference_in_changes_between_members_as_percent_of_their_mean_size": 7.1}, "rev-vdW-DF2 against r²SCAN+rVV10": {"on_each_member's_sign": {"agree": 2, "disagree": 0}, "on_each_pair's_order": {"agree": 1, "disagree": 0}, "mean_difference": 0.035, "mean_absolute_difference_as_percent_of_the_mean_size": 7.6, "mean_absolute_difference_in_changes_between_members_as_percent_of_their_mean_size": 21.4}, "CCSD(T) on a cluster against r²SCAN+rVV10": {"on_each_member's_sign": {"agree": 2, "disagree": 0}, "on_each_pair's_order": {"agree": 1, "disagree": 0}, "mean_difference": 0.03, "mean_absolute_difference_as_percent_of_the_mean_size": 10.2, "mean_absolute_difference_in_changes_between_members_as_percent_of_their_mean_size": 28.6}, "RPBE against r²SCAN+rVV10": {"on_each_member's_sign": {"agree": 2, "disagree": 0}, "on_each_pair's_order": {"agree": 1, "disagree": 0}, "mean_difference": 0.38, "mean_absolute_difference_as_percent_of_the_mean_size": 64.4, "mean_absolute_difference_in_changes_between_members_as_percent_of_their_mean_size": 9.5}}}, {"quantity": "the largest rise on the whole way from the reactants to the products, any desorption included, in eV", "methods_and_checks": ["Plane-wave PAW DFT on slabs in the DFT code, with no zero-point terms. A learned potential proposed the structures, r²SCAN+rVV10 converged them, and any other method is a single point on those. Where 17 saddles from the same search were set against experiments, mostly for small molecules on silicon and metals, r²SCAN+rVV10's energy from the gas was off by 0.38 eV on average (70% of their mean size), and too low in 16. Against seven measured activation energies of eliminations from silanes, halodisilanes and germanes in the gas, r²SCAN+rVV10 with zero-point terms was off by 0.18 eV on average (8%), and missed our mark on the changes between like reactions (0.28 eV off, or about 100% of their mean size). On those molecules ωB97M-V (7%) and CCSD(T) (5%) met our marks. The highest step of one atom's removal didn't predict the measured activation energies of eight whole etches of Si and SiO₂, and missed our mark. Three of those, all by halogens or their atoms, had a stage for which no path to a stable product was found, and the other five were off by 0.8 eV on average (about 80%). RPBE has no dispersion term, so can put a state that dispersion binds, as it does a large adsorbed molecule, far too high. The methods' agreement is therefore also counted without it. A value “on a cluster” is a hybrid's on the slab, corrected to the named method on a cluster that is cut from it, and so isn't independent of that hybrid's."], "members": [{"member": "0, (*Si)₃SiF, bond to *Si (a back bond)", "note": "Only a later part of the step has a saddle."}, {"member": "1, (*Si)₂SiF₂, bond to *Si (a back bond)", "r²SCAN+rVV10": 0.8, "CCSD(T) on a cluster": 0.77, "HSE06-D3(BJ)": 0.83, "rev-vdW-DF2": 0.79, "RPBE": 1.16, "ωB97M-V": 0.76}, {"member": "2, (*Si)SiF₃, bond to *Si (a back bond)", "note": "Earlier steps left its group in a pit, and the value includes the relief of any strain there. It includes the relay's own desorption.", "r²SCAN+rVV10": 0.43, "CCSD(T) on a cluster": 0.47, "HSE06-D3(BJ)": 0.44, "rev-vdW-DF2": 0.46, "RPBE": 0.78, "ωB97M-V on a cluster": 0.43}], "agreement": {"margin": 0.03, "all methods but CCSD(T) on a cluster and RPBE and ωB97M-V on a cluster": {"on_each_member's_sign": {"agree": 2, "disagree": 0}, "on_each_pair's_order": {"agree": 1, "disagree": 0}}, "all methods": {"on_each_member's_sign": {"agree": 2, "disagree": 0}, "on_each_pair's_order": {"agree": 1, "disagree": 0}}, "HSE06-D3(BJ) against r²SCAN+rVV10": {"on_each_member's_sign": {"agree": 2, "disagree": 0}, "on_each_pair's_order": {"agree": 1, "disagree": 0}, "mean_difference": 0.02, "mean_absolute_difference_as_percent_of_the_mean_size": 3.3, "mean_absolute_difference_in_changes_between_members_as_percent_of_their_mean_size": 5.4}, "rev-vdW-DF2 against r²SCAN+rVV10": {"on_each_member's_sign": {"agree": 2, "disagree": 0}, "on_each_pair's_order": {"agree": 1, "disagree": 0}, "mean_difference": 0.01, "mean_absolute_difference_as_percent_of_the_mean_size": 3.3, "mean_absolute_difference_in_changes_between_members_as_percent_of_their_mean_size": 10.8}, "CCSD(T) on a cluster against r²SCAN+rVV10": {"on_each_member's_sign": {"agree": 2, "disagree": 0}, "on_each_pair's_order": {"agree": 1, "disagree": 0}, "mean_difference": 0.005, "mean_absolute_difference_as_percent_of_the_mean_size": 5.7, "mean_absolute_difference_in_changes_between_members_as_percent_of_their_mean_size": 18.9}, "RPBE against r²SCAN+rVV10": {"on_each_member's_sign": {"agree": 2, "disagree": 0}, "on_each_pair's_order": {"agree": 1, "disagree": 0}, "mean_difference": 0.355, "mean_absolute_difference_as_percent_of_the_mean_size": 57.7, "mean_absolute_difference_in_changes_between_members_as_percent_of_their_mean_size": 2.7}}}, {"quantity": "the saddle's energy from the gas, in eV", "methods_and_checks": ["Plane-wave PAW DFT on slabs in the DFT code, with no zero-point terms. A learned potential proposed the structures, r²SCAN+rVV10 converged them, and any other method is a single point on those. Where 17 saddles from the same search were set against experiments, mostly for small molecules on silicon and metals, r²SCAN+rVV10's energy from the gas was off by 0.38 eV on average (70% of their mean size), and too low in 16. Against seven measured activation energies of eliminations from silanes, halodisilanes and germanes in the gas, r²SCAN+rVV10 with zero-point terms was off by 0.18 eV on average (8%), and missed our mark on the changes between like reactions (0.28 eV off, or about 100% of their mean size). On those molecules ωB97M-V (7%) and CCSD(T) (5%) met our marks. The highest step of one atom's removal didn't predict the measured activation energies of eight whole etches of Si and SiO₂, and missed our mark. Three of those, all by halogens or their atoms, had a stage for which no path to a stable product was found, and the other five were off by 0.8 eV on average (about 80%). RPBE has no dispersion term, so can put a state that dispersion binds, as it does a large adsorbed molecule, far too high. The methods' agreement is therefore also counted without it. A value “on a cluster” is a hybrid's on the slab, corrected to the named method on a cluster that is cut from it, and so isn't independent of that hybrid's."], "members": [{"member": "0, (*Si)₃SiF, bond to *Si (a back bond)", "note": "Only a later part of the step has a saddle."}, {"member": "1, (*Si)₂SiF₂, bond to *Si (a back bond)", "r²SCAN+rVV10": -0.35, "CCSD(T) on a cluster": -0.07, "HSE06-D3(BJ)": -0.1, "rev-vdW-DF2": -0.19, "RPBE": 0.66, "ωB97M-V": -0.15}, {"member": "2, (*Si)SiF₃, bond to *Si (a back bond)", "note": "Earlier steps left its group in a pit, and the value includes the relief of any strain there.", "r²SCAN+rVV10": -0.57, "CCSD(T) on a cluster": -0.33, "HSE06-D3(BJ)": -0.46, "rev-vdW-DF2": -0.45, "RPBE": 0.33, "ωB97M-V on a cluster": -0.44}], "agreement": {"margin": 0.03, "all methods but CCSD(T) on a cluster and RPBE and ωB97M-V on a cluster": {"on_each_member's_sign": {"agree": 2, "disagree": 0}, "on_each_pair's_order": {"agree": 1, "disagree": 0}}, "all methods": {"on_each_member's_sign": {"agree": 0, "disagree": 2}, "on_each_pair's_order": {"agree": 1, "disagree": 0}}, "HSE06-D3(BJ) against r²SCAN+rVV10": {"on_each_member's_sign": {"agree": 2, "disagree": 0}, "on_each_pair's_order": {"agree": 1, "disagree": 0}, "mean_difference": 0.18, "mean_absolute_difference_as_percent_of_the_mean_size": 39.1, "mean_absolute_difference_in_changes_between_members_as_percent_of_their_mean_size": 63.6}, "rev-vdW-DF2 against r²SCAN+rVV10": {"on_each_member's_sign": {"agree": 2, "disagree": 0}, "on_each_pair's_order": {"agree": 1, "disagree": 0}, "mean_difference": 0.14, "mean_absolute_difference_as_percent_of_the_mean_size": 30.4, "mean_absolute_difference_in_changes_between_members_as_percent_of_their_mean_size": 18.2}, "CCSD(T) on a cluster against r²SCAN+rVV10": {"on_each_member's_sign": {"agree": 2, "disagree": 0}, "on_each_pair's_order": {"agree": 1, "disagree": 0}, "mean_difference": 0.26, "mean_absolute_difference_as_percent_of_the_mean_size": 56.5, "mean_absolute_difference_in_changes_between_members_as_percent_of_their_mean_size": 18.2}, "RPBE against r²SCAN+rVV10": {"on_each_member's_sign": {"agree": 0, "disagree": 2}, "on_each_pair's_order": {"agree": 1, "disagree": 0}, "mean_difference": 0.955, "mean_absolute_difference_as_percent_of_the_mean_size": 207.6, "mean_absolute_difference_in_changes_between_members_as_percent_of_their_mean_size": 50.0}}}, {"quantity": "the adsorption energy, in eV", "methods_and_checks": ["Plane-wave PAW DFT on slabs in the DFT code, with no zero-point terms. A learned potential proposed the structures, r²SCAN+rVV10 converged them, and any other method is a single point on those. Where 17 saddles from the same search were set against experiments, mostly for small molecules on silicon and metals, r²SCAN+rVV10's energy from the gas was off by 0.38 eV on average (70% of their mean size), and too low in 16. Against seven measured activation energies of eliminations from silanes, halodisilanes and germanes in the gas, r²SCAN+rVV10 with zero-point terms was off by 0.18 eV on average (8%), and missed our mark on the changes between like reactions (0.28 eV off, or about 100% of their mean size). On those molecules ωB97M-V (7%) and CCSD(T) (5%) met our marks. The highest step of one atom's removal didn't predict the measured activation energies of eight whole etches of Si and SiO₂, and missed our mark. Three of those, all by halogens or their atoms, had a stage for which no path to a stable product was found, and the other five were off by 0.8 eV on average (about 80%). RPBE has no dispersion term, so can put a state that dispersion binds, as it does a large adsorbed molecule, far too high. The methods' agreement is therefore also counted without it. A value “on a cluster” is a hybrid's on the slab, corrected to the named method on a cluster that is cut from it, and so isn't independent of that hybrid's."], "members": [{"member": "0, (*Si)₃SiF, bond to *Si (a back bond)", "note": "Its own record lists a doubt. Its path starts with one bond already parted, for which no saddle was located.", "r²SCAN+rVV10": -0.96, "CCSD(T) on a cluster": -0.84, "HSE06-D3(BJ)": -0.92, "rev-vdW-DF2": -0.92, "RPBE": -0.5, "ωB97M-V": -0.88}, {"member": "1, (*Si)₂SiF₂, bond to *Si (a back bond)", "r²SCAN+rVV10": -0.97, "CCSD(T) on a cluster": -0.84, "HSE06-D3(BJ)": -0.93, "rev-vdW-DF2": -0.93, "RPBE": -0.5, "ωB97M-V": -0.88}, {"member": "2, (*Si)SiF₃, bond to *Si (a back bond)", "note": "Earlier steps left its group in a pit, and the value includes the relief of any strain there.", "r²SCAN+rVV10": -0.95, "CCSD(T) on a cluster": -0.79, "HSE06-D3(BJ)": -0.9, "rev-vdW-DF2": -0.91, "RPBE": -0.45, "ωB97M-V on a cluster": -0.84}], "agreement": {"margin": 0.03, "all methods but CCSD(T) on a cluster and RPBE and ωB97M-V on a cluster": {"on_each_member's_sign": {"agree": 3, "disagree": 0}, "on_each_pair's_order": {"agree": 0, "disagree": 0, "too_close_to_tell": 3}}, "all methods": {"on_each_member's_sign": {"agree": 3, "disagree": 0}, "on_each_pair's_order": {"agree": 0, "disagree": 0, "too_close_to_tell": 3}}, "HSE06-D3(BJ) against r²SCAN+rVV10": {"on_each_member's_sign": {"agree": 3, "disagree": 0}, "on_each_pair's_order": {"agree": 0, "disagree": 0, "too_close_to_tell": 3}, "mean_difference": 0.0433, "mean_absolute_difference_as_percent_of_the_mean_size": 4.5, "mean_absolute_difference_in_changes_between_members_as_percent_of_their_mean_size": null}, "rev-vdW-DF2 against r²SCAN+rVV10": {"on_each_member's_sign": {"agree": 3, "disagree": 0}, "on_each_pair's_order": {"agree": 0, "disagree": 0, "too_close_to_tell": 3}, "mean_difference": 0.04, "mean_absolute_difference_as_percent_of_the_mean_size": 4.2, "mean_absolute_difference_in_changes_between_members_as_percent_of_their_mean_size": null}, "ωB97M-V against r²SCAN+rVV10": {"on_each_member's_sign": {"agree": 2, "disagree": 0}, "on_each_pair's_order": {"agree": 0, "disagree": 0, "too_close_to_tell": 1}, "mean_difference": 0.085, "mean_absolute_difference_as_percent_of_the_mean_size": 8.8, "mean_absolute_difference_in_changes_between_members_as_percent_of_their_mean_size": null}, "CCSD(T) on a cluster against r²SCAN+rVV10": {"on_each_member's_sign": {"agree": 3, "disagree": 0}, "on_each_pair's_order": {"agree": 0, "disagree": 0, "too_close_to_tell": 3}, "mean_difference": 0.137, "mean_absolute_difference_as_percent_of_the_mean_size": 14.2, "mean_absolute_difference_in_changes_between_members_as_percent_of_their_mean_size": null}, "RPBE against r²SCAN+rVV10": {"on_each_member's_sign": {"agree": 3, "disagree": 0}, "on_each_pair's_order": {"agree": 0, "disagree": 0, "too_close_to_tell": 3}, "mean_difference": 0.477, "mean_absolute_difference_as_percent_of_the_mean_size": 49.7, "mean_absolute_difference_in_changes_between_members_as_percent_of_their_mean_size": null}}}, {"quantity": "the reaction energy, in eV", "methods_and_checks": ["Plane-wave PAW DFT on slabs in the DFT code, with no zero-point terms. A learned potential proposed the structures, r²SCAN+rVV10 converged them, and any other method is a single point on those. Where 17 saddles from the same search were set against experiments, mostly for small molecules on silicon and metals, r²SCAN+rVV10's energy from the gas was off by 0.38 eV on average (70% of their mean size), and too low in 16. Against seven measured activation energies of eliminations from silanes, halodisilanes and germanes in the gas, r²SCAN+rVV10 with zero-point terms was off by 0.18 eV on average (8%), and missed our mark on the changes between like reactions (0.28 eV off, or about 100% of their mean size). On those molecules ωB97M-V (7%) and CCSD(T) (5%) met our marks. The highest step of one atom's removal didn't predict the measured activation energies of eight whole etches of Si and SiO₂, and missed our mark. Three of those, all by halogens or their atoms, had a stage for which no path to a stable product was found, and the other five were off by 0.8 eV on average (about 80%). RPBE has no dispersion term, so can put a state that dispersion binds, as it does a large adsorbed molecule, far too high. The methods' agreement is therefore also counted without it. A value “on a cluster” is a hybrid's on the slab, corrected to the named method on a cluster that is cut from it, and so isn't independent of that hybrid's."], "members": [{"member": "0, (*Si)₃SiF, bond to *Si (a back bond)", "note": "Its own record lists a doubt.", "r²SCAN+rVV10": -0.65, "CCSD(T) on a cluster": -0.55, "HSE06-D3(BJ)": -0.42, "rev-vdW-DF2": -0.51, "RPBE": -0.04, "ωB97M-V": -0.66}, {"member": "1, (*Si)₂SiF₂, bond to *Si (a back bond)", "r²SCAN+rVV10": -1.24, "CCSD(T) on a cluster": -1.27, "HSE06-D3(BJ)": -1.03, "rev-vdW-DF2": -1.07, "RPBE": -0.74, "ωB97M-V": -1.29}, {"member": "2, (*Si)SiF₃, bond to *Si (a back bond)", "note": "Earlier steps left its group in a pit, and the value includes the relief of any strain there.", "r²SCAN+rVV10": -1.73, "CCSD(T) on a cluster": -1.83, "HSE06-D3(BJ)": -1.55, "rev-vdW-DF2": -1.59, "RPBE": -1.99, "ωB97M-V on a cluster": -1.75}], "agreement": {"margin": 0.03, "all methods but CCSD(T) on a cluster and RPBE and ωB97M-V on a cluster": {"on_each_member's_sign": {"agree": 3, "disagree": 0}, "on_each_pair's_order": {"agree": 3, "disagree": 0}}, "all methods": {"on_each_member's_sign": {"agree": 3, "disagree": 0}, "on_each_pair's_order": {"agree": 3, "disagree": 0}}, "HSE06-D3(BJ) against r²SCAN+rVV10": {"on_each_member's_sign": {"agree": 3, "disagree": 0}, "on_each_pair's_order": {"agree": 3, "disagree": 0}, "mean_difference": 0.207, "mean_absolute_difference_as_percent_of_the_mean_size": 17.1, "mean_absolute_difference_in_changes_between_members_as_percent_of_their_mean_size": 4.6}, "rev-vdW-DF2 against r²SCAN+rVV10": {"on_each_member's_sign": {"agree": 3, "disagree": 0}, "on_each_pair's_order": {"agree": 3, "disagree": 0}, "mean_difference": 0.15, "mean_absolute_difference_as_percent_of_the_mean_size": 12.4, "mean_absolute_difference_in_changes_between_members_as_percent_of_their_mean_size": 2.8}, "ωB97M-V against r²SCAN+rVV10": {"on_each_member's_sign": {"agree": 2, "disagree": 0}, "on_each_pair's_order": {"agree": 1, "disagree": 0}, "mean_difference": -0.03, "mean_absolute_difference_as_percent_of_the_mean_size": 3.2, "mean_absolute_difference_in_changes_between_members_as_percent_of_their_mean_size": 6.8}, "CCSD(T) on a cluster against r²SCAN+rVV10": {"on_each_member's_sign": {"agree": 3, "disagree": 0}, "on_each_pair's_order": {"agree": 3, "disagree": 0}, "mean_difference": -0.01, "mean_absolute_difference_as_percent_of_the_mean_size": 6.4, "mean_absolute_difference_in_changes_between_members_as_percent_of_their_mean_size": 18.5}, "RPBE against r²SCAN+rVV10": {"on_each_member's_sign": {"agree": 3, "disagree": 0}, "on_each_pair's_order": {"agree": 3, "disagree": 0}, "mean_difference": 0.283, "mean_absolute_difference_as_percent_of_the_mean_size": 37.8, "mean_absolute_difference_in_changes_between_members_as_percent_of_their_mean_size": 80.6}}}]}